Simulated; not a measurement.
{"material": "amorphous SiO₂/largely crystalline HfO₂ with an oxide layer of 75% Al and 25% B", "family": "dipole layers between amorphous silica and largely crystalline hafnia", "design": {"dopant": "Al", "codopant": "B", "share": 25}, "added_cations_1e14_per_cm2": {"Al": 5.44, "B": 1.81}, "method": "Learned potentials made this structure. NEP89 quenched the two films, and PET-MAD relaxed them, and then, with every mass set to 25 u, melted the middle of the stack at 5000 K, held it at 3200 K for 4.5 ps, cooled it to 1400 K in 9 ps and then to 100 K, and relaxed it. r²SCAN at 500 eV (PAW, Γ point, dipole correction) then relaxed it for up to 12 steps, towards 0.12 eV/Å. Atoms tagged 0 stayed where the potentials put them, and those tagged 2 moved as one body. The undoped stacks' and crystalline oxides' values were calculated beforehand in the DFT code, with the same PAW files. A threshold shift is the vacuum step of a blank, which is the same stack with a layer of HfO₂, less this stack's.", "check_against_measurements": "This method missed its check: for six elements, differences between mean shifts were 0.32 V off, where 0.25 was allowed and predicting no change gives 0.44. That supports a large change's direction, and not its size. The other quantities are unchecked. Measured with Al alone, in other stacks: +40 mV for each 10¹⁴/cm² (Suarez-Segovia et al., IEEE Electron Device Letters), and +0.12 V for 0.56 nm of its oxide (Zheng et al., IEEE Transactions on Electron Devices, 2022). No measured shift was compared for B.", "limits": "There is no silicon channel, gate metal or fixed charge, and the layer was put at the interface by hand. The potentials have no explicit long-range electrostatics. PET-MAD's energies favour large dipoles more than r²SCAN's do, so it probably exaggerates differences between layers. The slab's free faces can set its gap. The melt's height is fixed by an assumed volume for each oxide, which the added thickness mostly repeats.", "note": "This is one small glass. Its step scatters from glass to glass by 0.6 to 1.2 V, depending on the layer, so only the mean of many is a prediction. A state's shares are as the DFT code divides it among the atoms, and another division would give other shares.", "zero_of_the_shifts": "The blank only adds HfO₂ to HfO₂, which should shift nothing, yet its vacuum step lies 0.26 ± 0.05 V from that of the stack with no layer, for an unknown cause. So the zero of these shifts is unsure by about that much, and those from the blank were mostly more negative than the measured ones.", "threshold_shift_of_all_cells_V": {"mean": 0.13, "standard_error": 0.077, "cells": 128, "mean_from_the_stack_with_no_layer": 0.394}, "r2SCAN": {"vacuum_step_hafnia_less_silica_eV": -2.96, "slab_gap_eV": 3.397, "highest_filled_state_shares": {"Si": 0.03, "O": 0.96, "Hf": 0.0, "Al": 0.01, "B": 0.0}, "lowest_empty_state_shares": {"Si": 0.0, "O": 0.4, "Hf": 0.6, "Al": 0.0, "B": 0.0}, "threshold_shift_V": 1.541, "largest_force_left_eV_per_angstrom": 0.054, "dopants": {"Al": {"effective_coordination_number": 3.83, "oxygen_bond_angstrom": 1.774, "share_of_its_oxygens_on_Si": 0.63, "share_of_its_oxygens_on_Hf": 0.37}, "B": {"effective_coordination_number": 3.36, "oxygen_bond_angstrom": 1.417, "share_of_its_oxygens_on_Si": 0.33, "share_of_its_oxygens_on_Hf": 0.5}}, "Si_O_Si_bridges": 42, "oxygens_on_one_Si": 13, "O_O_bonds": 0}, "structure_from_the_learned_potentials": {"cell_angstrom": [10.5, 10.5, 29.0], "elements": "Si O O Si Si Si Si O O Si Si O Si O O O O O O Si O O Si O O O O Si O Si O Si O O O O O O Si O O O Si O Si O Si Si O Si O Si Si O O Si O O O O O O O Si O Si O O O O O O O O O Hf Hf Hf O O O Hf O Hf O Hf O Hf Hf Hf O O O Hf O O Hf Hf O O Hf Hf O O O Hf O O Hf O O Hf O O O O O Hf Hf O O Hf O O Hf O O Hf Hf O O O O O O O O O O O Hf O O O O O O O Al O B Al O Al O O Al Al O O Al B O O", "tags": "00011000001101010111011001100101111101110100111110001101111001001010101012121222221222212211211211212121112211121121212211221222211121121121112211111111111111111111", "positions_angstrom": [[0.76, 0.581, 6.141], [4.452, 4.374, 8.307], [8.65, 3.185, 7.03], [2.855, 6.987, 13.587], [9.896, 4.424, 10.83], [4.683, 7.5, 6.84], [5.706, 1.906, 6.233], [0.191, 9.733, 6.848], [2.17, 0.05, 5.488], [8.631, 1.666, 6.441], [6.14, 7.292, 10.807], [4.412, 7.067, 10.596], [9.533, 9.768, 7.99], [6.425, 4.74, 15.902], [4.379, 6.017, 6.228], [0.792, 3.858, 11.445], [1.183, 1.844, 7.066], [1.718, 0.178, 11.092], [8.76, 3.347, 11.524], [8.436, 1.744, 11.939], [5.341, 3.475, 5.969], [5.631, 10.3, 9.778], [1.434, 3.216, 12.805], [3.704, 10.429, 7.744], [3.813, 7.754, 8.196], [4.318, 0.23, 11.92], [10.154, 6.092, 11.048], [9.352, 4.511, 7.634], [2.787, 3.875, 6.33], [9.624, 2.091, 14.562], [4.206, 8.718, 5.85], [7.797, 7.624, 15.438], [10.344, 9.984, 9.334], [6.619, 7.439, 14.395], [8.413, 1.489, 13.599], [7.018, 1.091, 11.484], [7.197, 1.58, 5.691], [6.324, 8.723, 11.51], [3.269, 4.279, 9.415], [6.292, 5.98, 11.712], [8.646, 0.603, 7.683], [0.321, 2.292, 13.525], [1.56, 3.396, 7.278], [2.054, 3.38, 8.823], [3.12, 7.19, 9.536], [10.178, 1.018, 15.666], [0.681, 7.379, 11.272], [3.088, 1.062, 11.266], [1.761, 7.887, 10.092], [7.62, 7.162, 7.989], [9.89, 1.242, 5.448], [4.726, 0.668, 8.774], [5.886, 10.349, 11.524], [2.655, 2.266, 12.297], [8.622, 8.436, 7.986], [0.18, 10.21, 10.883], [7.032, 7.029, 9.487], [3.69, 1.494, 9.797], [1.709, 4.314, 13.943], [9.582, 4.357, 9.23], [0.354, 4.46, 6.999], [10.356, 8.755, 11.568], [4.675, 0.869, 5.514], [4.265, 4.461, 6.683], [9.664, 0.853, 11.385], [3.661, 10.243, 6.118], [2.529, 5.722, 9.336], [8.454, 5.859, 7.405], [1.649, 7.125, 12.52], [5.608, 1.663, 7.85], [3.965, 4.159, 10.843], [6.298, 7.531, 7.102], [2.265, 5.018, 19.612], [6.531, 1.606, 23.55], [7.243, 10.366, 17.906], [5.093, 1.605, 22.024], [6.132, 1.488, 18.137], [10.348, 5.1, 22.02], [6.205, 10.354, 21.737], [8.976, 5.099, 23.488], [3.679, 6.86, 21.545], [10.343, 1.604, 22.021], [7.294, 7.286, 17.026], [5.09, 8.606, 22.03], [3.677, 10.358, 21.542], [7.678, 10.353, 23.122], [8.937, 3.345, 21.537], [3.494, 6.837, 19.415], [7.681, 6.852, 23.122], [7.681, 3.35, 23.12], [3.837, 5.799, 13.201], [0.73, 5.11, 16.121], [3.719, 8.61, 23.502], [0.787, 5.094, 18.188], [7.499, 8.482, 19.448], [8.931, 6.855, 21.538], [3.377, 10.354, 19.448], [8.595, 10.289, 19.456], [1.279, 8.605, 23.549], [10.002, 5.107, 19.896], [2.428, 6.855, 23.127], [8.613, 3.405, 19.398], [6.214, 3.353, 21.729], [10.108, 3.302, 18.075], [1.917, 10.344, 17.946], [3.472, 3.385, 19.499], [0.964, 3.352, 21.729], [6.536, 5.101, 23.55], [0.776, 1.538, 18.245], [2.334, 8.585, 19.73], [4.824, 5.061, 19.814], [2.43, 3.352, 23.123], [4.855, 1.762, 19.818], [2.033, 6.842, 17.945], [0.957, 6.854, 21.736], [4.699, 10.485, 17.978], [0.955, 10.356, 21.736], [8.72, 6.891, 19.419], [2.426, 10.356, 23.126], [8.971, 8.605, 23.492], [4.838, 6.898, 17.859], [5.929, 8.73, 17.901], [3.721, 1.605, 23.498], [3.686, 3.351, 21.541], [6.049, 5.261, 17.702], [6.206, 6.856, 21.739], [1.284, 5.102, 23.549], [10.342, 8.605, 22.022], [5.097, 5.102, 22.025], [10.043, 6.787, 17.902], [6.597, 1.617, 15.948], [10.07, 8.605, 19.871], [8.927, 10.355, 21.535], [7.549, 5.282, 19.147], [7.199, 3.264, 17.816], [6.531, 8.604, 23.552], [2.161, 3.258, 17.624], [9.909, 10.274, 17.885], [1.278, 1.608, 23.551], [7.564, 1.605, 19.651], [0.914, 8.54, 18.265], [10.084, 1.468, 19.863], [3.725, 5.104, 23.494], [8.971, 1.599, 23.495], [5.666, 9.354, 15.907], [8.242, 9.36, 15.447], [2.258, 1.679, 19.635], [8.923, 3.308, 15.324], [0.282, 6.849, 15.692], [0.471, 8.578, 16.179], [3.25, 3.779, 16.883], [9.798, 9.89, 16.107], [4.463, 3.6, 17.599], [7.33, 3.267, 15.953], [9.168, 6.884, 15.092], [3.701, 8.305, 13.894], [5.352, 8.645, 14.246], [6.78, 0.066, 15.071], [4.816, 8.629, 19.799], [6.106, 10.125, 13.503], [4.658, 5.424, 11.777], [1.89, 5.003, 15.166], [3.123, 4.554, 15.835], [1.956, 6.518, 14.912]]}, "structure_after_r2SCAN": {"cell_angstrom": [10.5, 10.5, 29.0], "elements": "Si O O Si Si Si Si O O Si Si O Si O O O O O O Si O O Si O O O O Si O Si O Si O O O O O O Si O O O Si O Si O Si Si O Si O Si Si O O Si O O O O O O O Si O Si O O O O O O O O O Hf Hf Hf O O O Hf O Hf O Hf O Hf Hf Hf O O O Hf O O Hf Hf O O Hf Hf O O O Hf O O Hf O O Hf O O O O O Hf Hf O O Hf O O Hf O O Hf Hf O O O O O O O O O O O Hf O O O O O O O Al O B Al O Al O O Al Al O O Al B O O", "tags": "00011000001101010111011001100101111101110100111110001101111001001010101012121222221222212211211211212121112211121121212211221222211121121121112211111111111111111111", "positions_angstrom": [[0.76, 0.581, 6.141], [4.452, 4.374, 8.307], [8.65, 3.185, 7.03], [2.969, 6.998, 13.5], [9.934, 4.41, 10.806], [4.683, 7.5, 6.84], [5.706, 1.906, 6.233], [0.191, 9.733, 6.848], [2.17, 0.05, 5.488], [8.631, 1.666, 6.441], [6.14, 7.253, 10.782], [4.417, 7.021, 10.578], [9.533, 9.768, 7.99], [6.499, 4.767, 15.669], [4.379, 6.017, 6.228], [0.843, 3.806, 11.346], [1.183, 1.844, 7.066], [1.752, 0.15, 11.082], [8.818, 3.322, 11.528], [8.478, 1.721, 11.887], [5.341, 3.475, 5.969], [5.651, 10.292, 9.756], [1.494, 3.206, 12.706], [3.704, 10.429, 7.744], [3.813, 7.754, 8.196], [4.347, 0.206, 11.895], [10.204, 6.066, 11.067], [9.352, 4.511, 7.634], [2.787, 3.875, 6.33], [9.704, 2.109, 14.472], [4.206, 8.718, 5.85], [7.912, 7.651, 15.228], [10.34, 9.952, 9.343], [6.738, 7.481, 14.187], [8.466, 1.435, 13.576], [7.062, 1.103, 11.413], [7.197, 1.58, 5.691], [6.29, 8.687, 11.485], [3.268, 4.27, 9.405], [6.32, 5.935, 11.673], [8.646, 0.603, 7.683], [0.394, 2.276, 13.443], [1.56, 3.396, 7.278], [2.054, 3.38, 8.823], [3.119, 7.176, 9.516], [10.285, 1.08, 15.616], [0.731, 7.359, 11.238], [3.119, 1.033, 11.245], [1.757, 7.895, 10.032], [7.62, 7.162, 7.989], [9.89, 1.242, 5.448], [4.726, 0.668, 8.774], [5.92, 10.346, 11.483], [2.716, 2.241, 12.276], [8.622, 8.436, 7.986], [0.22, 10.175, 10.874], [7.047, 7.007, 9.482], [3.7, 1.492, 9.788], [1.752, 4.346, 13.798], [9.582, 4.357, 9.23], [0.354, 4.46, 6.999], [10.42, 8.731, 11.599], [4.675, 0.869, 5.514], [4.265, 4.461, 6.683], [9.71, 0.813, 11.399], [3.661, 10.243, 6.118], [2.524, 5.711, 9.349], [8.454, 5.859, 7.405], [1.779, 7.094, 12.419], [5.608, 1.663, 7.85], [3.958, 4.128, 10.835], [6.298, 7.531, 7.102], [2.355, 5.01, 19.393], [6.612, 1.624, 23.322], [7.337, 10.402, 17.696], [5.174, 1.622, 21.797], [6.218, 1.518, 17.916], [10.429, 5.118, 21.792], [6.286, 10.371, 21.51], [9.056, 5.117, 23.261], [3.76, 6.878, 21.317], [10.424, 1.622, 21.794], [7.392, 7.294, 16.814], [5.171, 8.624, 21.802], [3.758, 10.376, 21.314], [7.759, 10.371, 22.894], [9.018, 3.362, 21.309], [3.594, 6.852, 19.187], [7.762, 6.87, 22.895], [7.762, 3.367, 22.892], [3.946, 5.787, 13.193], [0.802, 5.107, 15.953], [3.8, 8.628, 23.274], [0.876, 5.102, 17.988], [7.592, 8.506, 19.221], [9.012, 6.872, 21.31], [3.463, 10.385, 19.219], [8.68, 10.32, 19.236], [1.36, 8.623, 23.322], [10.083, 5.144, 19.677], [2.509, 6.872, 22.899], [8.685, 3.446, 19.172], [6.295, 3.371, 21.501], [10.192, 3.316, 17.884], [2.008, 10.362, 17.731], [3.559, 3.384, 19.275], [1.045, 3.37, 21.502], [6.617, 5.118, 23.322], [0.851, 1.543, 18.005], [2.434, 8.61, 19.52], [4.91, 5.079, 19.596], [2.511, 3.37, 22.896], [4.938, 1.769, 19.608], [2.124, 6.854, 17.753], [1.038, 6.872, 21.508], [4.791, 10.51, 17.761], [1.036, 10.373, 21.508], [8.814, 6.924, 19.186], [2.507, 10.373, 22.898], [9.052, 8.622, 23.265], [4.925, 6.931, 17.635], [6.028, 8.759, 17.675], [3.802, 1.623, 23.271], [3.767, 3.369, 21.313], [6.153, 5.31, 17.457], [6.287, 6.873, 21.511], [1.365, 5.12, 23.322], [10.423, 8.623, 21.794], [5.178, 5.12, 21.798], [10.143, 6.814, 17.665], [6.681, 1.646, 15.763], [10.165, 8.609, 19.666], [9.008, 10.373, 21.308], [7.637, 5.322, 18.93], [7.278, 3.315, 17.599], [6.612, 8.621, 23.325], [2.254, 3.231, 17.407], [9.998, 10.231, 17.689], [1.36, 1.626, 23.323], [7.652, 1.648, 19.425], [1.016, 8.561, 18.065], [10.174, 1.454, 19.636], [3.806, 5.121, 23.267], [9.052, 1.617, 23.267], [5.822, 9.392, 15.709], [8.373, 9.382, 15.257], [2.333, 1.695, 19.424], [9.012, 3.352, 15.186], [0.372, 6.859, 15.538], [0.598, 8.599, 15.974], [3.34, 3.768, 16.682], [9.93, 9.9, 15.908], [4.559, 3.594, 17.385], [7.395, 3.295, 15.739], [9.275, 6.896, 14.9], [3.808, 8.323, 13.793], [5.47, 8.676, 14.054], [6.942, 0.114, 14.864], [4.911, 8.648, 19.583], [6.209, 10.172, 13.342], [4.688, 5.384, 11.732], [1.97, 5.024, 15.006], [3.205, 4.569, 15.658], [2.05, 6.538, 14.809]]}, "run_times": ["melt and quench of 2 cells with the learned potential PET-MAD, 64 runs (164 atoms): 2,180 to 7,327 s each on 4 vCPUs (AMD EPYC, Intel Xeon).", "r²SCAN relaxation, 128 runs (164 atoms): 112 to 1,046 s each on 16 vCPUs (AMD EPYC, Intel Xeon).", "HSE06 single point, 4 runs (164 atoms): 366 to 703 s each on 16 vCPUs (AMD EPYC)."]}